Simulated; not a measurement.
{"material": "amorphous Si₀.₈Hf₀.₂O₁.₄₅N₀.₃₆ on GaN", "family": "amorphous insulators on GaN and silicon carbide", "design": {"channel": "GaN", "host": "Si", "guest": "Hf", "share": 0.2, "nitrogen": 0.2}, "what": "one cell of amorphous Si₀.₈Hf₀.₂O₁.₄₅N₀.₃₆", "formula": "Hf8N14O59Si32", "method": "Quenched from the melt with the learned potential PET-MAD, which also gave the vibrations, and relaxed with its cell in r²SCAN (our DFT code). The gap with vibrations is from one snapshot, so its difference from the gap at rest is noisy. A gap is at Γ. It passes over one filled level for every 20 anions, and up to as many empty ones that are spread over fewer than ten atoms. The optical permittivity is from r²SCAN in VASP.", "check_against_measurements": {"summary": "Barriers for holes were compared with 18 photoemission values from three groups, mostly of simple oxides on GaN. A change of insulator within one group's values was 0.63 eV off, against 1.03 eV for predicting no change, but among the metal oxides alone it was hardly better than predicting no change. Barriers for electrons failed the same check (1.6 eV off, no better than no change), and oxynitrides, the interface's own dipole and the other properties are unchecked.", "properties": {"barrier for holes": {"bar": "missed, with an error in a change of 0.63 eV, where 0.5 was allowed and predicting no change gives 1.03", "least_change_taken_as_resolved": "0.65 eV"}}, "failed": {"barrier for electrons": "an error in a change of 1.63 eV, against a bar of 0.50 and 1.60 for predicting no change"}}, "known_limit": "Against 12 measured cases on GaN and SiC, ten of this method's conduction edges were within about 0.8 eV, as often high as low. MgO's was about 3 eV too low, and that of an oxide of Al and Ti 1.5 eV too high. So a change in the barrier for electrons between insulators was no better than predicting none.", "caveats": ["By our own rule, a cell is partly crystallised if its cations' strongest Bragg peak is over half a perfect crystal's. Glassy ones have 0.15 to 0.4 of it, and some lie between.", "The hybrid's gaps of these glasses can miss those of real films by about 2 eV either way. Silica's is 9.9 eV against a measured 8.9 (Afanas'ev and Stesmans, 2000), and MgO's barriers on GaN are 2.3 eV for holes and 0.1 for electrons, against a measured 1.2 and 2.8 (Supardan and colleagues, 2019)."], "quench_ps": 13.8, "partly_crystallised": false, "density_g_cm3": 3.558, "optical_permittivity_zz": 2.651, "gap_ev": {"r2scan": 4.108, "hse06": 5.113, "dielectric_dependent_pbe0": 7.037, "dielectric_dependent_pbe0_with_vibrations": 6.738}, "cations": {"Hf": {"anions_around": 5.5, "median_bond_angstrom": 2.072}, "Si": {"anions_around": 4.031, "median_bond_angstrom": 1.629}}, "largest_force_left_ev_angstrom": 0.044, "structure_from_learned_potential": {"lattice_angstrom": [[11.686, 0.0, 0.0], [0.0, 11.686, 0.0], [0.0, 0.0, 11.686]], "sites_fractional": [["O", 0.1773, 0.1024, 0.3239], ["O", 0.305, 0.1319, 0.1248], ["O", 0.4723, 0.1422, 0.265], ["Si", 0.8462, 0.3707, 0.4919], ["O", 0.3929, 0.5132, 0.1583], ["Si", 0.9838, 0.4681, 0.9646], ["Si", 0.2766, 0.5134, 0.6629], ["O", 0.3807, 0.7083, 0.2786], ["Si", 0.4558, 0.14, 0.4039], ["O", 0.8619, 0.451, 0.0278], ["O", 0.4355, 0.749, 0.8381], ["O", 0.5261, 0.0791, 0.8346], ["N", 0.7835, 0.292, 0.3798], ["N", 0.8365, 0.675, 0.8995], ["O", 0.178, 0.5584, 0.5755], ["Si", 0.3514, 0.6517, 0.159], ["Si", 0.0493, 0.2299, 0.6095], ["Si", 0.8924, 0.7481, 0.1846], ["O", 0.7082, 0.1879, 0.9167], ["Si", 0.1084, 0.6952, 0.0528], ["O", 0.2161, 0.6622, 0.1341], ["Hf", 0.8284, 0.1237, 0.0162], ["Si", 0.5139, 0.4292, 0.1483], ["Si", 0.5538, 0.8179, 0.5502], ["O", 0.2103, 0.8955, 0.4804], ["N", 0.9491, 0.3094, 0.5581], ["O", 0.8288, 0.1721, 0.1783], ["O", 0.1545, 0.7717, 0.9463], ["Si", 0.4764, 0.0115, 0.946], ["O", 0.8548, 0.055, 0.37], ["N", 0.3921, 0.2711, 0.4374], ["O", 0.9141, 0.636, 0.2642], ["Hf", 0.7442, 0.5735, 0.0145], ["O", 0.5828, 0.1615, 0.453], ["N", 0.0914, 0.2807, 0.7429], ["O", 0.6074, 0.478, 0.0645], ["Si", 0.4429, 0.1723, 0.1359], ["O", 0.1454, 0.0151, 0.0961], ["Hf", 0.793, 0.6783, 0.5265], ["N", 0.9669, 0.495, 0.8174], ["O", 0.7048, 0.0987, 0.7057], ["Hf", 0.3558, 0.3934, 0.3144], ["N", 0.3406, 0.9774, 0.9465], ["O", 0.7791, 0.7105, 0.1116], ["O", 0.847, 0.6495, 0.6748], ["Si", 0.9576, 0.5806, 0.3834], ["Si", 0.0069, 0.9586, 0.6689], ["Si", 0.7325, 0.9651, 0.6832], ["Hf", 0.3467, 0.8425, 0.3773], ["N", 0.1649, 0.2455, 0.4966], ["O", 0.8522, 0.8676, 0.2395], ["O", 0.5904, 0.2854, 0.7477], ["Si", 0.0755, 0.2295, 0.884], ["O", 0.2069, 0.3191, 0.273], ["Si", 0.3033, 0.2728, 0.5541], ["Si", 0.3712, 0.7448, 0.718], ["O", 0.0432, 0.8459, 0.5963], ["N", 0.0642, 0.0803, 0.6145], ["O", 0.8132, 0.9596, 0.0079], ["O", 0.9854, 0.6914, 0.4671], ["O", 0.4472, 0.3082, 0.1073], ["O", 0.3167, 0.1542, 0.6246], ["O", 0.0178, 0.8943, 0.3796], ["O", 0.8092, 0.8326, 0.4519], ["Si", 0.1247, 0.7977, 0.813], ["Hf", 0.6157, 0.3251, 0.4228], ["O", 0.1864, 0.1531, 0.9166], ["O", 0.5361, 0.4414, 0.5633], ["O", 0.4347, 0.8287, 0.6275], ["O", 0.6456, 0.9152, 0.5873], ["O", 0.0803, 0.5159, 0.3712], ["Si", 0.2253, 0.0386, 0.208], ["O", 0.7114, 0.8834, 0.7917], ["Hf", 0.746, 0.8216, 0.9391], ["O", 0.1875, 0.7155, 0.4142], ["Si", 0.92, 0.631, 0.7906], ["O", 0.9962, 0.23, 0.3177], ["O", 0.2059, 0.4959, 0.7803], ["Si", 0.0906, 0.4175, 0.7992], ["O", 0.0363, 0.7028, 0.7728], ["O", 0.3191, 0.3872, 0.6267], ["O", 0.9631, 0.1603, 0.9237], ["O", 0.6175, 0.6924, 0.9553], ["Si", 0.6327, 0.1628, 0.8044], ["O", 0.3794, 0.0304, 0.4373], ["N", 0.083, 0.3636, 0.9421], ["Si", 0.6244, 0.3922, 0.6704], ["N", 0.5374, 0.4018, 0.2876], ["Si", 0.8611, 0.186, 0.3134], ["O", 0.0496, 0.5751, 0.0235], ["O", 0.3054, 0.5221, 0.4017], ["O", 0.2983, 0.93, 0.2415], ["O", 0.2402, 0.7815, 0.7349], ["O", 0.8687, 0.9611, 0.6613], ["Si", 0.4977, 0.7604, 0.9578], ["Si", 0.5334, 0.5745, 0.6279], ["Si", 0.0838, 0.8083, 0.469], ["Si", 0.128, 0.2383, 0.3506], ["O", 0.5089, 0.8395, 0.4226], ["Hf", 0.2158, 0.0617, 0.5227], ["O", 0.5175, 0.0959, 0.0521], ["N", 0.3925, 0.6056, 0.6658], ["O", 0.6131, 0.5152, 0.7344], ["O", 0.4197, 0.7155, 0.0587], ["O", 0.0656, 0.9241, 0.7941], ["O", 0.5521, 0.8908, 0.9711], ["Si", 0.1855, 0.5771, 0.439], ["Si", 0.8793, 0.9175, 0.3663], ["O", 0.7251, 0.3644, 0.5792], ["N", 0.8473, 0.5173, 0.4534], ["Si", 0.2393, 0.0569, 0.9959], ["N", 0.6091, 0.6808, 0.565], ["O", 0.0106, 0.7706, 0.1164]]}, "structure_after_r2scan": {"lattice_angstrom": [[11.65, -0.023, -0.012], [-0.023, 11.427, 0.082], [-0.012, 0.082, 12.155]], "sites_fractional": [["O", 0.1709, 0.1046, 0.3149], ["O", 0.2987, 0.1336, 0.1189], ["O", 0.4589, 0.1421, 0.2595], ["Si", 0.8443, 0.3698, 0.4914], ["O", 0.3991, 0.5172, 0.1632], ["Si", 0.9899, 0.4665, 0.9575], ["Si", 0.2761, 0.5154, 0.658], ["O", 0.3786, 0.7089, 0.2812], ["Si", 0.452, 0.1411, 0.3935], ["O", 0.8705, 0.4456, 0.0229], ["O", 0.4243, 0.7237, 0.8602], ["O", 0.5219, 0.0839, 0.8418], ["N", 0.7828, 0.2936, 0.3809], ["N", 0.8363, 0.6744, 0.8977], ["O", 0.1824, 0.5693, 0.5719], ["Si", 0.3564, 0.658, 0.1624], ["Si", 0.0485, 0.2298, 0.6072], ["Si", 0.8991, 0.744, 0.1854], ["O", 0.7052, 0.194, 0.9183], ["Si", 0.1133, 0.6966, 0.0488], ["O", 0.2236, 0.6655, 0.1257], ["Hf", 0.825, 0.1314, 0.0181], ["Si", 0.5196, 0.4294, 0.1522], ["Si", 0.5518, 0.8201, 0.569], ["O", 0.2099, 0.8908, 0.4858], ["N", 0.9524, 0.3155, 0.5557], ["O", 0.8282, 0.1811, 0.1761], ["O", 0.1514, 0.7796, 0.9454], ["Si", 0.4732, 0.0123, 0.9487], ["O", 0.8539, 0.0581, 0.3602], ["N", 0.3964, 0.2761, 0.4327], ["O", 0.9198, 0.6328, 0.268], ["Hf", 0.7519, 0.5701, 0.0152], ["O", 0.5825, 0.1557, 0.4347], ["N", 0.0849, 0.2744, 0.7401], ["O", 0.615, 0.4756, 0.0711], ["Si", 0.4376, 0.1722, 0.1333], ["O", 0.1415, 0.0106, 0.0962], ["Hf", 0.7937, 0.6833, 0.531], ["N", 0.9654, 0.494, 0.8165], ["O", 0.7063, 0.0977, 0.7177], ["Hf", 0.3565, 0.3988, 0.3099], ["N", 0.3386, 0.9726, 0.9524], ["O", 0.7899, 0.7047, 0.1102], ["O", 0.8491, 0.6541, 0.6752], ["Si", 0.9535, 0.5801, 0.3875], ["Si", 0.0085, 0.9556, 0.665], ["Si", 0.7346, 0.9639, 0.6881], ["Hf", 0.3382, 0.8418, 0.377], ["N", 0.1651, 0.2467, 0.4879], ["O", 0.8601, 0.8643, 0.2408], ["O", 0.5894, 0.2833, 0.7447], ["Si", 0.0727, 0.223, 0.8786], ["O", 0.2082, 0.3241, 0.2723], ["Si", 0.3048, 0.2754, 0.5427], ["Si", 0.3772, 0.74, 0.7366], ["O", 0.041, 0.841, 0.5946], ["N", 0.0634, 0.0787, 0.6066], ["O", 0.8072, 0.9647, 0.0077], ["O", 0.9824, 0.6926, 0.4668], ["O", 0.4482, 0.3111, 0.1086], ["O", 0.3186, 0.1539, 0.6121], ["O", 0.0188, 0.9004, 0.3842], ["O", 0.8073, 0.836, 0.4471], ["Si", 0.1276, 0.7994, 0.8145], ["Hf", 0.6141, 0.3256, 0.4209], ["O", 0.1798, 0.1413, 0.9135], ["O", 0.537, 0.4406, 0.5636], ["O", 0.4562, 0.8318, 0.6684], ["O", 0.6507, 0.9181, 0.5909], ["O", 0.0755, 0.5105, 0.3824], ["Si", 0.2192, 0.0397, 0.2046], ["O", 0.7129, 0.8778, 0.7915], ["Hf", 0.7451, 0.823, 0.9369], ["O", 0.1818, 0.7164, 0.4061], ["Si", 0.9177, 0.6331, 0.7902], ["O", 0.994, 0.2403, 0.315], ["O", 0.2025, 0.4938, 0.7684], ["Si", 0.0878, 0.4145, 0.7932], ["O", 0.037, 0.7043, 0.7766], ["O", 0.3161, 0.3888, 0.6164], ["O", 0.9571, 0.1597, 0.9232], ["O", 0.6212, 0.6893, 0.9612], ["Si", 0.6317, 0.1639, 0.8094], ["O", 0.3714, 0.0324, 0.428], ["N", 0.0871, 0.3599, 0.9307], ["Si", 0.6267, 0.3877, 0.6648], ["N", 0.5409, 0.4, 0.2866], ["Si", 0.8595, 0.1925, 0.3072], ["O", 0.059, 0.5736, 0.0144], ["O", 0.3032, 0.5206, 0.4021], ["O", 0.2925, 0.9307, 0.2426], ["O", 0.2453, 0.7802, 0.7435], ["O", 0.87, 0.9596, 0.6638], ["Si", 0.4996, 0.7564, 0.9645], ["Si", 0.5353, 0.5736, 0.6299], ["Si", 0.0808, 0.8086, 0.4704], ["Si", 0.1263, 0.2421, 0.3471], ["O", 0.4851, 0.8364, 0.4545], ["Hf", 0.2143, 0.0621, 0.5179], ["O", 0.5133, 0.0943, 0.0541], ["N", 0.3953, 0.6052, 0.6708], ["O", 0.6188, 0.5116, 0.7282], ["O", 0.4351, 0.727, 0.0758], ["O", 0.0698, 0.927, 0.7856], ["O", 0.5534, 0.8906, 0.9629], ["Si", 0.1839, 0.5765, 0.4394], ["Si", 0.8802, 0.9186, 0.3625], ["O", 0.725, 0.3543, 0.5767], ["N", 0.8408, 0.5204, 0.457], ["Si", 0.2353, 0.0514, 0.9985], ["N", 0.6118, 0.6822, 0.5704], ["O", 0.0166, 0.7662, 0.1179]]}, "run_times": ["r²SCAN and HSE06 on the channel's crystal in our DFT code (4 atoms): 11 s on 16 vCPUs (Intel Xeon).", "melt, quench and vibrations of the glass with PET-MAD, 6 runs (113 atoms): 1,126 to 2,571 s each on 4 vCPUs (AMD EPYC, Intel Xeon).", "r²SCAN relaxation of the glass in our DFT code, 6 runs (113 atoms): 165 to 603 s each on 16 vCPUs (AMD EPYC, Intel Xeon).", "levels of the glass in our DFT code, once with HSE06 and twice with dielectric-dependent PBE0, 6 runs (113 atoms): 257 to 1,004 s each on 16 vCPUs (AMD EPYC, Intel Xeon).", "melt and quench of the insulator on the channel with PET-MAD, 10 runs (303 atoms): 689 to 1,974 s each on 16 vCPUs (AMD EPYC, Intel Xeon).", "r²SCAN relaxation of the stack in our DFT code, 10 runs (393 atoms): 379 to 1,707 s each on 16 vCPUs (AMD EPYC, Intel Xeon)."]}